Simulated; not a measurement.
{"formula": "C12H14B2F8N2", "space_group": "P2_1/c", "property": "Bader charges", "method": {"name": "r²SCAN+rVV10, with Bader's analysis of the density", "program": "our DFT code", "known_error": "In our tests on over 100 crystals, our DFT code's and VASP's mean charges of an element differed by 0.01 e in the median, and by about 0.3 e at most, in perchlorates, where our DFT code's match a calculation with all the electrons."}, "notes": ["Sites are numbered by element in the order of the structure's list, and are given only where an element's atoms differ by 0.05 e or more.", "A Bader charge is not an oxidation state: in a salt it's usually smaller, and in an alloy it also counts how the atoms share the space.", "Our own script averages the atoms' charges, and gives any maximum of the density on a bond between two like atoms of a non-metal or metalloid to those atoms.", "The remaining notes are on the crystal's structure and ground state.", "In a crystal of molecules, the gap in r²SCAN+rVV10 was typically 35 to 45% narrower than by G₀W₀ in our tests."], "caution": "The crystal's structure or ground state is in some doubt; see the notes after the results.", "values": {"mean_charges_e": {"C": 0.22, "H": 0.14, "B": 2.51, "N": -1.34, "F": -0.86}, "charges_of_unlike_sites_e": {"C1": 0.48, "C2": 0.27, "C3": 0.49, "C4": 0.04, "C5": 0.03, "C6": 0.02, "H1": 0.17, "H2": 0.12, "H3": 0.19, "H4": 0.1, "H5": 0.1, "H6": 0.14, "H7": 0.14}, "mean_basin_volumes_Å3": {"C": 9.6, "H": 5.1, "B": 1.0, "N": 11.2, "F": 15.4}}, "structure": {"cell": {"a": 5.371, "b": 8.797, "c": 14.545, "beta": 103.29}, "sites": [["C", "4e", 0.0641, 0.2224, 0.0064], ["C", "4e", 0.1487, 0.5979, 0.1136], ["C", "4e", 0.2006, 0.2401, 0.8653], ["C", "4e", 0.2406, 0.1103, 0.0393], ["C", "4e", 0.3791, 0.1279, 0.8949], ["C", "4e", 0.4044, 0.0601, 0.9836], ["H", "4e", 0.0664, 0.7361, 0.9527], ["H", "4e", 0.0599, 0.5043, 0.1427], ["H", "4e", 0.1736, 0.2953, 0.7973], ["H", "4e", 0.2308, 0.5609, 0.0558], ["H", "4e", 0.2974, 0.6461, 0.1699], ["H", "4e", 0.246, 0.0657, 0.109], ["H", "4e", 0.4935, 0.0939, 0.8463], ["B", "4e", 0.3473, 0.6577, 0.8223], ["N", "4e", 0.0459, 0.2853, 0.9209], ["F", "4e", 0.2091, 0.7923, 0.8246], ["F", "4e", 0.2141, 0.5629, 0.7494], ["F", "4e", 0.3765, 0.5832, 0.9095], ["F", "4e", 0.4132, 0.1913, 0.6952]], "relaxed_in": "r²SCAN+rVV10", "starting_structure": "a measured one from the Crystallography Open Database"}, "ground_state": {"method": "r²SCAN+rVV10", "program": "our DFT code", "energy_above_hull_meV_per_atom": 156, "magnetic_order": "none"}, "notes_on_the_results": {"notes": ["The remaining notes are on the crystal's structure and ground state.", "The crystal's relaxation moved far from the starting structure.", "Its volume ends 9% smaller than in the measured structure from which it began. The calculation leaves out thermal and zero-point expansion."]}, "run_times": {"this_property": ["Our DFT code, r²SCAN+rVV10 single point with Bader charges (76 atoms, 60 k-points): 69 s on 16 vCPUs (Intel Xeon)."]}}